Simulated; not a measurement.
{"material": "Ca(111) on Sc-ended ScB₂(11−21) (aluminium diboride structure)", "family": "metal films on borides", "design": {"metal": "Ca(111)", "substrate": "ScB2(11-21):Sc"}, "interface": "Ca(111) on Sc-ended ScB₂(11−21) (aluminium diboride structure)", "metal_structure": "fcc", "model": "A clean film on a clean face, at 0 K. It is strained to a common cell with at least six of its atoms to a layer, and never to a smaller one or a multiple of that, even where the two lattices match, so it usually meets the face at many different sites. The work of adhesion is the work to part them, or twice the metal's surface energy if that is less. The contact angle follows from it by the Young–Dupré equation.", "method": "r²SCAN+rVV10 with PAW at 450 eV, in the DFT code. The learned potential PET-MAD searched for the face's reconstruction and the film's placing, and DFT relaxed the lowest that it found, with the ceramic's lower half held and the film's outer layers rigid. There is no dipole correction. Each material's crystal and surface energy, and an insulator's band edges, were calculated once beforehand, and aren't among this design's timed runs.", "check_against_measurements": {"summary": "The work of adhesion was compared with published wetting, mostly read at second hand (Samsonov 1973, Passerone 2006 and 2007, and others). Nearly all is of liquid drops, whose works were divided by 0.78, the median ratio of the liquids' measured tensions to the calculated surface energies. On 18 pairs, changes were 1.21 J/m² off, against 1.36 for predicting none. All 18 were calculated to wet fully, though 13 were measured at over 90°, perhaps on oxidised faces. Each value is then twice the metal's surface energy, whatever the substrate. With one disputed pair, Cu on TiB₂, the method is no better than predicting no change. The height is unchecked. Those pairs are all on TiB₂, ZrB₂ and HfB₂, so the other borides are unchecked, as are films of Sb, Bi and compounds.", "properties": {"work of adhesion": {"bar": "missed, with an error in a change of 1.21 J/m² where at most 0.45 was allowed, and 55% of signs right where 80% were needed", "least_change_taken_as_resolved": "1.3 J/m²"}}}, "warnings": ["This face's ending names its highest atoms, or an ionic crystal's highest cation, which needn't make up its whole outer plane."], "caution": "Some of these results are doubtful; see the notes after them.", "work_of_adhesion_J_per_m2": 1.12, "work_to_part_J_per_m2": 1.48, "work_to_part_before_sides_relax_J_per_m2": 1.92, "work_to_part_by_PET_MAD_J_per_m2": 1.09, "given_back_as_sides_relax_J_per_m2": {"film": 0.38, "ceramic": 0.06}, "contact_angle_degrees": 0, "metal_surface_energy_J_per_m2": 0.56, "ceramic_surface_energy_mean_of_both_faces_J_per_m2": 3.21, "first_layer_above_highest_ceramic_atom_angstrom": 2.1, "first_layer_to_nearest_ceramic_atom": {"Ca–B": {"least_angstrom": 2.73, "mean_angstrom": 3.05, "film_atoms": 8, "film_atoms_near_the_least": 5, "near_means_within_angstrom": 0.35}, "Ca–Sc": {"least_angstrom": 2.96, "mean_angstrom": 3.2, "film_atoms": 8, "film_atoms_near_the_least": 5, "near_means_within_angstrom": 0.35}}, "in_the_top_angstrom_of_a_cell_of_the_bare_face": "1 Sc and 2 B", "area_angstrom2": 104.7, "film_principal_strains": [0.0003, -0.0181], "angle_as_laid_between_film_shortest_in_plane_bond_and_face_shortest_repeat_degrees": 25.2, "k_mesh": [4, 2, 1], "crystals": ["ScB₂ is indexed in P6/mmm, with a = 3.139 Å, c = 3.518 Å, as DFT relaxed it. It started from the Crystallography Open Database's entry 1510831, which PET-MAD relaxed first."], "structure_relaxed_by_PET_MAD": {"cell_angstrom": [[6.294, 4.443, 0.0], [-10.986, 8.885, 0.0], [0.0, 0.0, 30.374]], "elements": ["B", "B", "B", "B", "B", "B", "B", "B", "B", "B", "Sc", "Sc", "Sc", "Sc", "Sc", "B", "B", "B", "B", "B", "B", "B", "B", "B", "B", "Sc", "Sc", "Sc", "Sc", "Sc", "B", "B", "B", "B", "B", "B", "B", "B", "B", "B", "Sc", "Sc", "Sc", "Sc", "Sc", "B", "B", "B", "B", "B", "B", "B", "B", "B", "B", "Sc", "Sc", "Sc", "Sc", "Sc", "B", "B", "B", "B", "B", "B", "B", "B", "B", "B", "Sc", "Sc", "Sc", "Sc", "Sc", "B", "B", "B", "B", "B", "B", "B", "B", "B", "B", "Sc", "Sc", "Sc", "Sc", "Sc", "Ca", "Ca", "Ca", "Ca", "Ca", "Ca", "Ca", "Ca", "Ca", "Ca", "Ca", "Ca", "Ca", "Ca", "Ca", "Ca", "Ca", "Ca", "Ca", "Ca", "Ca", "Ca", "Ca", "Ca", "Ca", "Ca", "Ca", "Ca", "Ca", "Ca", "Ca", "Ca"], "positions_angstrom": [[-2.671, 9.039, 5.5], [0.465, 4.597, 5.5], [-4.25, 4.597, 5.5], [-7.386, 9.039, 5.5], [5.18, 4.597, 5.5], [-4.921, 12.228, 5.5], [-1.785, 7.785, 5.5], [-6.5, 7.785, 5.5], [1.35, 3.343, 5.5], [-3.365, 3.343, 5.5], [-5.137, 9.686, 5.827], [-2.002, 5.244, 5.827], [-0.422, 9.686, 5.827], [1.134, 0.801, 5.827], [2.713, 5.244, 5.827], [-3.917, 11.642, 6.68], [-0.781, 7.199, 6.68], [-5.496, 7.199, 6.68], [2.354, 2.756, 6.68], [-2.361, 2.756, 6.68], [-2.886, 10.182, 6.68], [0.249, 5.739, 6.68], [-4.466, 5.739, 6.68], [-7.601, 10.182, 6.68], [-1.33, 1.297, 6.68], [-7.888, 7.745, 7.423], [1.542, 7.745, 7.423], [-3.173, 7.745, 7.423], [4.678, 3.302, 7.423], [-0.037, 3.302, 7.423], [-1.809, 9.803, 8.109], [1.327, 5.36, 8.109], [-3.388, 5.36, 8.109], [-6.524, 9.803, 8.109], [-0.253, 0.918, 8.109], [-10.207, 8.341, 8.108], [-0.777, 8.341, 8.108], [-5.492, 8.341, 8.108], [2.359, 3.898, 8.108], [-2.356, 3.898, 8.108], [-4.181, 10.36, 8.812], [-1.045, 5.918, 8.812], [-5.76, 5.918, 8.812], [2.09, 1.475, 8.812], [3.67, 5.918, 8.812], [-9.165, 7.949, 9.541], [0.259, 7.947, 9.545], [-4.451, 7.943, 9.542], [3.398, 3.502, 9.548], [-1.319, 3.501, 9.555], [-1.83, 10.914, 9.543], [1.305, 6.472, 9.545], [-3.414, 6.469, 9.548], [-6.548, 10.917, 9.55], [-0.278, 2.03, 9.552], [-6.809, 8.506, 10.241], [-3.68, 4.063, 10.256], [-2.099, 8.502, 10.236], [5.758, 4.068, 10.243], [1.038, 4.063, 10.245], [-5.511, 10.55, 10.986], [-2.382, 6.097, 10.991], [-7.098, 6.09, 10.995], [0.759, 1.657, 10.99], [2.339, 6.098, 10.988], [-4.453, 9.045, 10.972], [-1.326, 4.601, 11.007], [0.236, 9.046, 10.998], [-9.169, 9.053, 10.989], [3.397, 4.606, 10.984], [-3.148, 11.099, 11.694], [-0.016, 6.647, 11.697], [-4.754, 6.63, 11.755], [3.119, 2.198, 11.76], [-1.603, 2.204, 11.77], [-8.089, 8.648, 12.374], [-4.98, 4.194, 12.389], [-3.39, 8.659, 12.37], [4.464, 4.211, 12.355], [-0.246, 4.211, 12.415], [-7.112, 7.256, 12.377], [2.32, 7.246, 12.385], [-2.389, 7.23, 12.378], [-5.51, 11.696, 12.4], [0.753, 2.797, 12.357], [-5.696, 9.266, 12.998], [-2.642, 4.836, 13.047], [-1.089, 9.247, 13.016], [0.558, 0.347, 13.045], [2.092, 4.831, 13.025], [-3.293, 2.754, 15.328], [-0.334, 6.196, 15.085], [-3.375, 7.609, 14.985], [-7.557, 8.741, 15.243], [0.288, 2.788, 15.046], [-5.828, 5.393, 15.54], [-3.67, 10.876, 15.132], [4.293, 3.569, 15.017], [-1.632, 1.6, 18.488], [1.515, 3.948, 18.362], [-2.202, 5.421, 18.267], [-5.58, 7.31, 18.564], [-9.262, 8.853, 18.457], [1.008, 7.686, 18.594], [-2.355, 9.419, 18.383], [-6.008, 10.994, 18.459], [-0.422, -0.186, 21.671], [2.726, 2.035, 21.671], [-0.808, 3.701, 21.671], [-4.341, 5.367, 21.671], [-7.874, 7.033, 21.671], [2.34, 5.922, 21.671], [-1.194, 7.588, 21.671], [-4.727, 9.254, 21.671], [-3.034, 3.516, 24.874], [0.113, 5.737, 24.874], [-3.421, 7.403, 24.874], [-6.954, 9.069, 24.874], [0.499, 1.85, 24.874], [-6.568, 5.182, 24.874], [-3.807, 11.29, 24.874], [3.646, 4.071, 24.874]]}, "structure_relaxed_by_DFT": {"cell_angstrom": [[6.294, 4.443, 0.0], [-10.986, 8.885, 0.0], [0.0, 0.0, 30.374]], "elements": ["B", "B", "B", "B", "B", "B", "B", "B", "B", "B", "Sc", "Sc", "Sc", "Sc", "Sc", "B", "B", "B", "B", "B", "B", "B", "B", "B", "B", "Sc", "Sc", "Sc", "Sc", "Sc", "B", "B", "B", "B", "B", "B", "B", "B", "B", "B", "Sc", "Sc", "Sc", "Sc", "Sc", "B", "B", "B", "B", "B", "B", "B", "B", "B", "B", "Sc", "Sc", "Sc", "Sc", "Sc", "B", "B", "B", "B", "B", "B", "B", "B", "B", "B", "Sc", "Sc", "Sc", "Sc", "Sc", "B", "B", "B", "B", "B", "B", "B", "B", "B", "B", "Sc", "Sc", "Sc", "Sc", "Sc", "Ca", "Ca", "Ca", "Ca", "Ca", "Ca", "Ca", "Ca", "Ca", "Ca", "Ca", "Ca", "Ca", "Ca", "Ca", "Ca", "Ca", "Ca", "Ca", "Ca", "Ca", "Ca", "Ca", "Ca", "Ca", "Ca", "Ca", "Ca", "Ca", "Ca", "Ca", "Ca"], "positions_angstrom": [[-2.671, 9.039, 5.5], [0.465, 4.597, 5.5], [-4.25, 4.597, 5.5], [-7.386, 9.039, 5.5], [5.18, 4.597, 5.5], [-4.921, 12.228, 5.5], [-1.785, 7.785, 5.5], [-6.5, 7.785, 5.5], [1.35, 3.343, 5.5], [-3.365, 3.343, 5.5], [-5.137, 9.686, 5.827], [-2.002, 5.244, 5.827], [-0.422, 9.686, 5.827], [1.134, 0.801, 5.827], [2.713, 5.244, 5.827], [-3.917, 11.642, 6.68], [-0.781, 7.199, 6.68], [-5.496, 7.199, 6.68], [2.354, 2.756, 6.68], [-2.361, 2.756, 6.68], [-2.886, 10.182, 6.68], [0.249, 5.739, 6.68], [-4.466, 5.739, 6.68], [-7.601, 10.182, 6.68], [-1.33, 1.297, 6.68], [-7.888, 7.745, 7.423], [1.542, 7.745, 7.423], [-3.173, 7.745, 7.423], [4.678, 3.302, 7.423], [-0.037, 3.302, 7.423], [-1.809, 9.803, 8.109], [1.327, 5.36, 8.109], [-3.388, 5.36, 8.109], [-6.524, 9.803, 8.109], [-0.253, 0.918, 8.109], [-10.207, 8.341, 8.108], [-0.777, 8.341, 8.108], [-5.492, 8.341, 8.108], [2.359, 3.898, 8.108], [-2.356, 3.898, 8.108], [-4.181, 10.36, 8.812], [-1.045, 5.918, 8.812], [-5.76, 5.918, 8.812], [2.09, 1.475, 8.812], [3.67, 5.918, 8.812], [-9.169, 7.946, 9.529], [0.257, 7.942, 9.541], [-4.455, 7.942, 9.534], [3.394, 3.501, 9.534], [-1.323, 3.5, 9.543], [-1.836, 10.913, 9.538], [1.3, 6.467, 9.533], [-3.416, 6.466, 9.538], [-6.551, 10.912, 9.537], [-0.281, 2.024, 9.536], [-6.807, 8.509, 10.242], [-3.674, 4.063, 10.254], [-2.092, 8.504, 10.24], [5.762, 4.068, 10.242], [1.042, 4.064, 10.244], [-5.499, 10.549, 10.978], [-2.368, 6.101, 10.983], [-7.084, 6.097, 11.006], [0.77, 1.662, 10.98], [2.352, 6.104, 10.981], [-4.443, 9.051, 10.968], [-1.319, 4.61, 10.998], [0.255, 9.053, 11.009], [-9.162, 9.056, 10.984], [3.405, 4.61, 10.974], [-3.141, 11.104, 11.694], [-0.002, 6.651, 11.707], [-4.736, 6.641, 11.746], [3.122, 2.197, 11.759], [-1.598, 2.204, 11.763], [-8.086, 8.654, 12.35], [-4.957, 4.207, 12.37], [-3.379, 8.669, 12.342], [4.47, 4.211, 12.316], [-0.234, 4.223, 12.382], [-7.104, 7.264, 12.357], [2.335, 7.242, 12.363], [-2.374, 7.232, 12.351], [-5.503, 11.697, 12.366], [0.757, 2.795, 12.319], [-5.665, 9.293, 12.996], [-2.603, 4.843, 13.045], [-1.08, 9.254, 13.036], [0.568, 0.372, 13.04], [2.125, 4.828, 13.018], [-3.292, 2.714, 15.269], [-0.32, 6.211, 15.071], [-3.344, 7.616, 14.922], [-7.576, 8.7, 15.171], [0.33, 2.827, 15.016], [-5.775, 5.407, 15.574], [-3.643, 10.861, 15.118], [4.34, 3.556, 14.987], [-1.604, 1.606, 18.428], [1.543, 3.965, 18.261], [-2.251, 5.388, 18.141], [-5.588, 7.343, 18.519], [-9.269, 8.854, 18.36], [0.996, 7.659, 18.562], [-2.315, 9.407, 18.3], [-6.007, 10.981, 18.399], [-0.422, -0.183, 21.594], [2.726, 2.038, 21.594], [-0.808, 3.704, 21.594], [-4.341, 5.37, 21.594], [-7.874, 7.036, 21.594], [2.339, 5.926, 21.594], [-1.194, 7.592, 21.594], [-4.727, 9.258, 21.594], [-3.035, 3.519, 24.797], [0.112, 5.74, 24.797], [-3.421, 7.406, 24.797], [-6.954, 9.072, 24.797], [0.499, 1.853, 24.797], [-6.568, 5.185, 24.797], [-3.807, 11.294, 24.797], [3.646, 4.075, 24.797]]}, "work_of_adhesion_is_capped": "The calculated work to part is larger than the metal's own work of cohesion, so the work of adhesion is the latter. The work to part is the interface's, and a margin of under about 0.1 J/m² doesn't settle which would break first.", "notes_on_the_results": {"warnings": ["The first layer's atoms have moved sideways against one another by 0.7 Å in rms, so that layer has turned or rearranged under the rest of the film, and the results are for that structure. In PET-MAD this placing takes 1.09 J/m² to part, against a median of 1.09 for all 16."]}, "run_times": ["search of a film's placings with PET-MAD (122 atoms): 66 s on 16 vCPUs (AMD EPYC).", "r²SCAN+rVV10 relaxation of a slab, 5 runs (32 to 122 atoms): 18 to 414 s each on 16 vCPUs (AMD EPYC, Intel Xeon)."]}